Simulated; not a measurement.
{"formula": "La2Rh3AgSb4", "space_group": "P-4m2", "property": "plasma frequency and Fermi velocity", "method": {"name": "r²SCAN", "program": "The DFT code and BoltzTraP2 26.3.1", "known_error": "In our tests on 28 metals, its plasma frequencies missed the measured ones by 13% in the median and were mostly too high, most of all in the magnets Fe and FeSn, at 1.7 and 2.6 times the measured."}, "notes": ["BoltzTraP2 interpolated the bands from 105 irreducible k-points. The sums over the Fermi surface are at 300 K, without spin–orbit coupling. The plasma frequency is Drude's, unscreened. All electrons are taken to have one mean free path λ, which isn't calculated. Correlations that make electrons heavier are left out."], "values": {"plasma_frequency_eV": 3.68, "rms_fermi_velocity_1e5_m_per_s": 5.37, "resistivity_times_mean_free_path_1e-16_ohm_m2": 20.8, "lowest_plasma_frequency_eV": 2.01, "highest_plasma_frequency_eV": 4.28, "resistivity_times_mean_free_path_along_best_axis_1e-16_ohm_m2": 15.4, "resistivity_times_mean_free_path_along_worst_axis_1e-16_ohm_m2": 69.2}, "structure": {"cell": {"a": 4.617, "c": 10.539}, "sites": [["La", "2g", 0, 0.5, 0.2506], ["Rh", "1a", 0, 0, 0], ["Rh", "2g", 0, 0.5, 0.6154], ["Ag", "1b", 0.5, 0.5, 0], ["Sb", "1c", 0.5, 0.5, 0.5], ["Sb", "1d", 0, 0, 0.5], ["Sb", "2g", 0, 0.5, 0.8615]], "relaxed_in": "r²SCAN", "starting_structure": "a calculated one from the Alexandria database"}, "ground_state": {"method": "r²SCAN", "program": "dft", "energy_above_hull_meV_per_atom": 37, "magnetic_order": "none"}, "notes_on_the_results": {"notes": ["The plasma frequency is 4.28 eV in the ab plane and 2.01 along c, with a root mean square of 3.68. On their own k-mesh, these sums have 0.40 states per eV and atom at the Fermi level.", "The resistivity times λ is 15.4 × 10⁻¹⁶ Ω m² in the ab plane and 69.2 along c, with a harmonic mean of 20.8."]}, "run_times": {"this_property": ["r²SCAN single point with band energies (10 atoms, 196 k-points, bands at 40 k-points): 32 s on 4 vCPUs (AMD EPYC).", "r²SCAN single point with band energies, 2 runs (10 atoms, 196 k-points): 13 s (bands at 105 k-points) and 39 s (bands at 320 k-points) on 16 vCPUs (AMD EPYC).", "BoltzTraP2, band interpolation and Boltzmann transport, 2 runs (10 atoms, 6 bands): 4 s (40 irreducible k-points) and 4 s (105 irreducible k-points) on 4 vCPUs (AMD EPYC).", "Together these used 17 vCPU-minutes."]}}